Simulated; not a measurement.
{"property": "hyperfine couplings of a paramagnetic defect, as ESR and ENDOR would see them", "host": "monoclinic HfO₂", "formula": "HfO2", "defect": "C on a site of O next to Lu on a site of Hf", "symbol": "C_O–Lu_Hf", "charge": 0, "spin_S": "1/2", "lies_on": "site 2 of O's 2 kinds (3 Hf at a mean 2.08 Å in the crystal)", "method": "Every coupling is calculated by DFT, and not measured, in the plane-wave PAW program VASP 6.6.1 (a patched build), with the tensors as in Szász, Hornos, Marsman and Gali (Phys. Rev. B 88, 075202). Each is under its method's name: the screened hybrid HSE06; DD-PBE0, an unscreened hybrid with a share of 1/ε∞ = 0.22 of exact exchange (with ε∞ from r²SCAN in our DFT code); the meta-GGA r²SCAN; or the GGA PBEsol. With less exact exchange a trapped carrier tends to spread further. The cell has 144 sites, on r²SCAN's lattice from our DFT code, with the Γ point alone, a cutoff of 400 eV and the PAW files C, Hf_sv, Lu and O. The starting structure and the spin came from an earlier search over sites, shapes and spins, in r²SCAN and HSE06 in our DFT code. HSE06 relaxed it at that spin, aiming at forces under 0.05 eV/Å. Each method was then made self-consistent at that one structure and spin, from HSE06's orbitals. The contact term includes VASP's perturbative term for the core's polarisation at C and O, which VASP finds with a GGA's potential in every method. It leaves out the frozen core's polarisation at Hf and Lu. No quadrupole coupling is given for Lu and Hf, as the field gradient there depends too much on the PAW file or on spin–orbit coupling. The calculation is scalar-relativistic, with no spin–orbit coupling, and so has no g shift and no orbital term. It has no vibrations either. Nuclear spins, moments and abundances are from EasySpin's table, after Stone (IAEA INDC(NDS)-0658 and 0650).", "lab_check": "For nuclei other than transition-metal guests' own, the method passed its check against 73 measured couplings of 45 centres: HSE06's median error in a coupling's size was 7%, with 65 within 30%. DD-PBE0's was 7%, r²SCAN's 10% and PBEsol's 19%. HSE06's median error in 16 measured quadrupole couplings' sizes was 8%, and 58 of 71 centres had the point group of their source's model. Signs weren't checked, and many of the measured values were read from abstracts or from others' tables. Another 8 measured centres have no finished calculation.", "known_error": "In tests in HSE06 on a few centres, the largest coupling of the atom with the most spin changed by up to 7% in a cell twice as large (5 centres, in SiC, AlN, Si₃N₄ and HfO₂), by up to 3% with a higher cutoff and finer grids (9 centres), and by under 1% when relaxed further (10). In the first two of those tests, weaker couplings changed by up to 11% and 6%. All of those were at the Γ point. For five more centres in smaller cells of InGaZnO₄, In₂O₃ and ZnO, three of them at a mean-value point, the higher cutoff and finer grids changed none by over 4%. In narrower gaps the spin reaches further, and the errors are larger: for Se⁺ in Si, in PBEsol, 512 sites on a mesh changed the nearest Si's coupling by about 20%, and a weaker one by over a factor of two. Each PAW file was tested on a few small radicals or free ions, against all-electron X2C in PySCF in the same functional, with the coupling's operator by our own code. Each isotope below has VASP's error in a for the worst test with s-like spin, and for the worst with pure p or d spin, whose a comes from polarisation alone, where there was such a test. Those errors are percentages of the all-electron HSE06 value, and a positive one lies on the side away from zero. With p or d spin, much of r²SCAN's and PBEsol's difference from HSE06 in a is this error in the core's treatment, so b and the atoms' spins compare the functionals more fairly. The field gradients weren't tested in that way. Quadrupole couplings of B, Zn, Ga, Ge and In may be somewhat off. Searching 61 defects again, with three times the random moves, found a lower state at 7 of their 183 stable charges (4%).", "definitions": "Couplings are for H = S·A·I, with the state's whole spin S, and include the sign of the isotope's magnetic moment. The isotropic part a is the contact term. The axial part b is half of the dipolar principal value of largest size, so an axial tensor has a + 2b along its axis and a − b across it. At g = 2, 28.0 MHz splits a line by 1 mT. Vzz is the electric field gradient's principal value of largest size, and η is |Vxx − Vyy|/|Vzz|. In the methods other than HSE06, b and Vzz are from the principal values whose axes lie nearest to HSE06's. An atom's spin is the net spin, in electrons, of all the space that is nearer to it than to any other atom, so a vacancy's is shared among its neighbours. The parts by angular momentum are those within its PAW sphere, which misses much of a diffuse orbital and can take in some of a neighbour's. Places are in Å from the defect's middle. They and the axes are in the Cartesian frame of the primitive cell below. A small v is a vacancy.", "structure_in_HSE06": {"in_words": "One C lies 0.80 Å from a 3-fold site of O, with 1 O at 1.47 Å and 2 Hf at 2.14 to 2.22 Å. One Lu lies on a 7-fold site of Hf, with 6 O at 2.15 to 2.33 Å. Those two atoms are 2.87 Å apart.", "atoms_as_element_x_y_z_spin": ["C 0.37 -0.33 1.34 0.72", "Lu -0.37 0.33 -1.34 0.00", "O 0.21 -0.86 2.71 0.07", "Hf -0.96 -2.01 1.20 0.03", "O 1.47 1.36 -0.95 0.00", "O 0.84 -1.30 -2.04 0.01", "O -1.05 1.82 -2.82 0.00", "Hf 2.23 0.79 0.89 0.01", "O -1.97 -0.91 -0.33 0.01", "O -1.49 1.90 -0.12 0.01", "O -1.52 -0.79 -3.04 0.00", "O 2.88 -0.75 2.23 0.01", "O 0.89 -2.99 1.54 0.03", "O 1.01 2.34 1.52 0.03", "O -2.36 -0.78 2.30 0.01"]}, "spin_on_all_atoms_by_element": {"HSE06": {"C": 0.72, "Hf": 0.07, "Lu": 0.0, "O": 0.21}, "DD-PBE0": {"C": 0.72, "Hf": 0.07, "Lu": 0.0, "O": 0.21}, "r²SCAN": {"C": 0.72, "Hf": 0.07, "Lu": 0.0, "O": 0.22}, "PBEsol": {"C": 0.66, "Hf": 0.09, "Lu": 0.0, "O": 0.24}}, "isotopes": {"¹³C": {"I": "1/2", "γ/2π_MHz/T": 10.708, "natural_abundance_percent": 1.07, "tests_on_radicals": {"with s-like spin": {"all_electron_a_in_HSE06_MHz": 288, "VASP's_error_percent": {"HSE06": 1, "r²SCAN": 9, "PBEsol": 5}}, "with pure p spin": {"all_electron_a_in_HSE06_MHz": 83.2, "VASP's_error_percent": {"HSE06": 5, "r²SCAN": 40, "PBEsol": 19}}, "VASP's_error_in_b_in_HSE06_percent": 3}}, "¹⁷⁵Lu": {"I": "7/2", "γ/2π_MHz/T": 4.862, "Q_barn": 3.49, "natural_abundance_percent": 97.41, "tests_on_radicals": {"with pure d spin": "none", "with s-like spin": {"all_electron_a_in_HSE06_MHz": 5765, "VASP's_error_percent": {"HSE06": 9, "r²SCAN": 11, "PBEsol": 10}}, "VASP's_error_in_b_in_HSE06_percent": 13}}, "¹⁷O": {"I": "5/2", "γ/2π_MHz/T": -5.774, "Q_barn": -0.0256, "natural_abundance_percent": 0.038, "tests_on_radicals": {"with s-like spin": {"all_electron_a_in_HSE06_MHz": -275, "VASP's_error_percent": {"HSE06": 3, "r²SCAN": 15, "PBEsol": 6}}, "with pure p spin": {"all_electron_a_in_HSE06_MHz": -58.8, "VASP's_error_percent": {"HSE06": 5, "r²SCAN": 69, "PBEsol": 19}}, "VASP's_error_in_b_in_HSE06_percent": 2}}, "¹⁷⁷Hf": {"I": "7/2", "γ/2π_MHz/T": 1.728, "Q_barn": 3.37, "natural_abundance_percent": 18.6, "tests_on_radicals": {"with pure d spin": "none", "with s-like spin": {"all_electron_a_in_HSE06_MHz": 511, "VASP's_error_percent": {"HSE06": 10, "r²SCAN": 10, "PBEsol": 12}}, "VASP's_error_in_b_in_HSE06_percent": -7}}}, "about_the_shells": "No symmetry was imposed on the runs. The approximate point group has those of the crystal's operations that keep the nearby atoms within 0.07 Å (0.2 Å in a flexible network, if its bonds match), and the main spins and their couplings within 15%, in HSE06 or on a mesh if one was run. Spins and tensors are averaged over it, since the supercell and its k-point often have less symmetry than the defect. Where they split like nuclei by more than that, the group found is too low. A shell is the nuclei of one element that lie about as far from the defect's middle and whose principal values match within about 5% of the largest, by symmetry or by chance. Its values are their mean, and its place, neighbours and axis are those of one of them. Only the defect's own atoms, those with the most spin and the most strongly coupled are given, and none that lies nearly as close to the defect's image in the next cell. The values are for one frozen structure, whose spin can be gathered on fewer atoms than ESR finds. A real centre that hops or tunnels between like distortions shows their average, and one on another of the host's sites may differ.", "approximate_point_group": "C1", "shells": [{"nucleus": "¹³C", "count": 1, "role": "the defect's own and the one with the most spin in HSE06", "place_Å": "0.37 -0.33 1.34", "neighbours": "1 O at 1.47 Å and 2 Hf at 2.14 to 2.22 Å", "spin_on_each_atom": {"HSE06": 0.723, "DD-PBE0": 0.719, "r²SCAN": 0.717, "PBEsol": 0.66}, "spin_in_its_sphere_in_HSE06": {"s": 0.024, "p": 0.348}, "isotropic_a_MHz": {"HSE06": 81.9, "DD-PBE0": 80.0, "r²SCAN": 153, "PBEsol": 62.7}, "core's_part_of_a_in_HSE06_MHz": -73.2, "axial_b_MHz": {"HSE06": 64.7, "DD-PBE0": 64.5, "r²SCAN": 66.6, "PBEsol": 58.5}, "principal_values_in_HSE06_MHz": [211, 20.3, 14.1], "axis_of_b_in_HSE06": "-0.62 0.77 0.17"}, {"nucleus": "¹⁷⁵Lu", "count": 1, "role": "the defect's own", "place_Å": "-0.37 0.33 -1.34", "from_the_nearest_atom_with_the_most_spin_Å": 2.86, "neighbours": "6 O at 2.15 to 2.33 Å", "spin_on_each_atom": {"HSE06": 0.001, "DD-PBE0": 0.001, "r²SCAN": 0.0, "PBEsol": 0.003}, "spin_in_its_sphere_in_HSE06": {"f": 0.001}, "isotropic_a_MHz": {"HSE06": -10.1, "DD-PBE0": -9.91, "r²SCAN": -13.6, "PBEsol": -7.28}, "axial_b_MHz": {"HSE06": -1.09, "DD-PBE0": -1.07, "r²SCAN": -1.72, "PBEsol": -0.81}, "principal_values_in_HSE06_MHz": [-12.3, -9.76, -8.3], "axis_of_b_in_HSE06": "0.33 -0.54 0.78"}, {"nucleus": "¹⁷O", "count": 1, "place_Å": "0.21 -0.86 2.71", "from_the_nearest_atom_with_the_most_spin_Å": 1.47, "neighbours": "1 C at 1.47 Å and 3 Hf at 2.21 to 2.22 Å", "spin_on_each_atom": {"HSE06": 0.067, "DD-PBE0": 0.068, "r²SCAN": 0.07, "PBEsol": 0.072}, "spin_in_its_sphere_in_HSE06": {"s": 0.001, "p": 0.04}, "isotropic_a_MHz": {"HSE06": -9.64, "DD-PBE0": -9.23, "r²SCAN": -20.6, "PBEsol": -4.7}, "core's_part_of_a_in_HSE06_MHz": 7.74, "axial_b_MHz": {"HSE06": -11.1, "DD-PBE0": -11.2, "r²SCAN": -10.6, "PBEsol": -11.5}, "principal_values_in_HSE06_MHz": [-31.9, 2.4, 0.57], "axis_of_b_in_HSE06": "-0.58 0.80 0.14", "quadrupole_coupling_eQVzz/h_MHz": {"HSE06": -7.39, "DD-PBE0": -7.38, "r²SCAN": -7.46, "PBEsol": -6.95}, "η_in_HSE06": 0.4}, {"nucleus": "¹⁷⁷Hf", "count": 1, "place_Å": "1.74 -2.31 3.36", "from_the_nearest_atom_with_the_most_spin_Å": 3.14, "neighbours": "7 O at 2.04 to 2.24 Å", "spin_on_each_atom": {"HSE06": 0.01, "DD-PBE0": 0.01, "r²SCAN": 0.011, "PBEsol": 0.012}, "spin_in_its_sphere_in_HSE06": {"s": 0.001, "p": 0.001, "d": 0.008}, "isotropic_a_MHz": {"HSE06": 24.2, "DD-PBE0": 24.6, "r²SCAN": 24.7, "PBEsol": 27.6}, "axial_b_MHz": {"HSE06": 1.67, "DD-PBE0": 1.7, "r²SCAN": 1.58, "PBEsol": 1.95}, "principal_values_in_HSE06_MHz": [27.6, 22.8, 22.3], "axis_of_b_in_HSE06": "-0.67 0.70 -0.23"}, {"nucleus": "¹⁷⁷Hf", "count": 1, "place_Å": "2.23 0.79 0.89", "from_the_nearest_atom_with_the_most_spin_Å": 2.22, "neighbours": "6 O at 2.07 to 2.27 Å and 1 C at 2.22 Å", "spin_on_each_atom": {"HSE06": 0.014, "DD-PBE0": 0.014, "r²SCAN": 0.012, "PBEsol": 0.02}, "spin_in_its_sphere_in_HSE06": {"d": 0.008}, "isotropic_a_MHz": {"HSE06": -20.0, "DD-PBE0": -19.5, "r²SCAN": -25.6, "PBEsol": -15.3}, "axial_b_MHz": {"HSE06": 1.25, "DD-PBE0": 1.27, "r²SCAN": 1.13, "PBEsol": 1.33}, "principal_values_in_HSE06_MHz": [-21.8, -20.6, -17.5], "axis_of_b_in_HSE06": "0.19 0.91 0.38"}, {"nucleus": "¹⁷O", "count": 1, "place_Å": "1.01 2.34 1.52", "from_the_nearest_atom_with_the_most_spin_Å": 2.76, "neighbours": "3 Hf at 2.05 to 2.09 Å", "spin_on_each_atom": {"HSE06": 0.029, "DD-PBE0": 0.029, "r²SCAN": 0.03, "PBEsol": 0.034}, "spin_in_its_sphere_in_HSE06": {"s": 0.002, "p": 0.021}, "isotropic_a_MHz": {"HSE06": -12.5, "DD-PBE0": -12.3, "r²SCAN": -13.9, "PBEsol": -10.6}, "core's_part_of_a_in_HSE06_MHz": 3.5, "axial_b_MHz": {"HSE06": -4.53, "DD-PBE0": -4.58, "r²SCAN": -4.85, "PBEsol": -5.0}, "principal_values_in_HSE06_MHz": [-21.6, -8.01, -7.93], "axis_of_b_in_HSE06": "0.48 0.87 -0.07", "quadrupole_coupling_eQVzz/h_MHz": {"HSE06": -0.93, "DD-PBE0": -0.89, "r²SCAN": -0.77, "PBEsol": -0.69}, "η_in_HSE06": 0.76}, {"nucleus": "¹⁷O", "count": 1, "place_Å": "0.89 -2.99 1.54", "from_the_nearest_atom_with_the_most_spin_Å": 2.72, "neighbours": "3 Hf at 2.04 to 2.13 Å", "spin_on_each_atom": {"HSE06": 0.032, "DD-PBE0": 0.033, "r²SCAN": 0.034, "PBEsol": 0.037}, "spin_in_its_sphere_in_HSE06": {"s": 0.001, "p": 0.019}, "isotropic_a_MHz": {"HSE06": -9.21, "DD-PBE0": -9.03, "r²SCAN": -11.5, "PBEsol": -7.33}, "core's_part_of_a_in_HSE06_MHz": 3.23, "axial_b_MHz": {"HSE06": -4.22, "DD-PBE0": -4.26, "r²SCAN": -4.54, "PBEsol": -4.57}, "principal_values_in_HSE06_MHz": [-17.7, -5.16, -4.82], "axis_of_b_in_HSE06": "0.30 0.83 -0.47", "quadrupole_coupling_eQVzz/h_MHz": {"HSE06": -0.78, "DD-PBE0": -0.74, "r²SCAN": -0.61, "PBEsol": -0.56}, "η_in_HSE06": 0.95}, {"nucleus": "¹⁷⁷Hf", "count": 1, "place_Å": "-1.25 0.35 3.86", "from_the_nearest_atom_with_the_most_spin_Å": 3.07, "neighbours": "7 O at 2.05 to 2.22 Å", "spin_on_each_atom": {"HSE06": 0.007, "DD-PBE0": 0.007, "r²SCAN": 0.008, "PBEsol": 0.01}, "spin_in_its_sphere_in_HSE06": {"d": 0.006}, "isotropic_a_MHz": {"HSE06": 10.7, "DD-PBE0": 11.0, "r²SCAN": 10.7, "PBEsol": 14.0}, "axial_b_MHz": {"HSE06": 0.84, "DD-PBE0": 0.86, "r²SCAN": 0.83, "PBEsol": 0.97}, "principal_values_in_HSE06_MHz": [12.4, 9.97, 9.69], "axis_of_b_in_HSE06": "-0.36 0.93 0.13"}], "agreement_between_methods": {"about": "Each is against HSE06. The overlap is 1 − Σ|s − s′|/Σ(|s| + |s′|) over all atoms, and is 1 where their spins are the same. The counts and the mean are over the shells above that have a principal value of 5 MHz or more in HSE06, and the mean is of the changes' sizes, in the principal value whose axis lies nearest to that of HSE06's largest. DD-PBE0 has nearly HSE06's share of exact exchange in this host, so their agreement is little test.", "DD-PBE0": {"overlap_of_the_atoms'_spins": 1.0, "shells_with_the_same_sign_of_a": "8 of 8", "same_strongest_shell": true, "mean_change_in_the_largest_principal_value_percent": 1}, "r²SCAN": {"overlap_of_the_atoms'_spins": 0.99, "shells_with_the_same_sign_of_a": "8 of 8", "same_strongest_shell": true, "mean_change_in_the_largest_principal_value_percent": 20}, "PBEsol": {"overlap_of_the_atoms'_spins": 0.94, "shells_with_the_same_sign_of_a": "8 of 8", "same_strongest_shell": true, "mean_change_in_the_largest_principal_value_percent": 16}}, "host_crystal": {"space_group": "P2_1/c", "primitive_cell_Å": ["5.1136 0.0000 -0.0068", "0.0000 5.1816 0.0000", "-0.8647 0.0000 5.2237"], "supercell_matrix": [[-1, 2, -1], [1, 2, 1], [2, -1, -1]], "nearest_image_Å": 12.4}, "run_times": ["a rough start in PBEsol or PBEsol+U, an HSE06 relaxation, and the couplings in HSE06 and then in the three other methods, in VASP (144 atoms): 9,647 s on 16 vCPUs (Intel Xeon)."]}